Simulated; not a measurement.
{"formula": "BaCdP2O7", "space_group": "P-1", "property": "electric field gradients and quadrupole couplings", "method": {"name": "r²SCAN", "program": "dft", "known_error": "In our tests on 74 crystals, 83 quadrupole couplings of various elements lay typically 10% from the measured ones, and within 25% four times in five, though small ones can be far off."}, "notes": ["The gradients are for atoms at rest. Vzz is the tensor's principal value of largest size. A coupling is the size of eQVzz/h, for the isotope's tabulated quadrupole moment Q (Stone, IAEA, INDC(NDS)-0833, 2021). A site's number counts its element's sites in the structure's order.", "The remaining notes are on the crystal's structure and ground state.", "The gap in r²SCAN is typically 20 to 30% too narrow, by our tests."], "structure": {"cell": {"a": 5.667, "b": 7.049, "c": 7.655, "alpha": 78.61, "beta": 89.62, "gamma": 86.54}, "sites": [["Ba", "2i", 0.2352, 0.2356, 0.4365], ["Cd", "2i", 0.2116, 0.3471, 0.9008], ["P", "2i", 0.2797, 0.8337, 0.9052], ["P", "2i", 0.2811, 0.7315, 0.2991], ["O", "2i", 0.0657, 0.6082, 0.3141], ["O", "2i", 0.0893, 0.689, 0.892], ["O", "2i", 0.2308, 0.0313, 0.7904], ["O", "2i", 0.2674, 0.8735, 0.1068], ["O", "2i", 0.2739, 0.8584, 0.4371], ["O", "2i", 0.4755, 0.26, 0.1183], ["O", "2i", 0.4913, 0.3972, 0.6906]], "relaxed_in": "r²SCAN", "starting_structure": "a measured one from the Crystallography Open Database"}, "values": {"sites": {"Ba": {"Vzz_1e21_V_per_m2": 9.68, "asymmetry": 0.61, "isotope": "137Ba", "quadrupole_coupling_size_MHz": 55.2, "highest_NQR_line_MHz": 29.3}, "Cd": {"Vzz_1e21_V_per_m2": 11.6, "asymmetry": 0.32}, "P1": {"Vzz_1e21_V_per_m2": 6.4, "asymmetry": 0.42}, "P2": {"Vzz_1e21_V_per_m2": 5.43, "asymmetry": 0.25}, "O1": {"Vzz_1e21_V_per_m2": 8.22, "asymmetry": 0.37, "Vzz_axis": "towards a neighbouring P", "isotope": "17O", "quadrupole_coupling_size_MHz": 5.09, "highest_NQR_line_MHz": 1.49}, "O2": {"Vzz_1e21_V_per_m2": 8.21, "asymmetry": 0.32, "Vzz_axis": "towards a neighbouring P", "isotope": "17O", "quadrupole_coupling_size_MHz": 5.08, "highest_NQR_line_MHz": 1.5}, "O3": {"Vzz_1e21_V_per_m2": 8.5, "asymmetry": 0.41, "Vzz_axis": "towards a neighbouring P", "isotope": "17O", "quadrupole_coupling_size_MHz": 5.26, "highest_NQR_line_MHz": 1.53}, "O4": {"Vzz_1e21_V_per_m2": 13.2, "asymmetry": 0.43, "Vzz_axis": "at 24° to its shortest bond (to P)", "isotope": "17O", "quadrupole_coupling_size_MHz": 8.15, "highest_NQR_line_MHz": 2.37}, "O5": {"Vzz_1e21_V_per_m2": 7.65, "asymmetry": 0.03, "Vzz_axis": "towards a neighbouring P", "isotope": "17O", "quadrupole_coupling_size_MHz": 4.73, "highest_NQR_line_MHz": 1.42}, "O6": {"Vzz_1e21_V_per_m2": 9.07, "asymmetry": 0.56, "Vzz_axis": "towards a neighbouring P", "isotope": "17O", "quadrupole_coupling_size_MHz": 5.61, "highest_NQR_line_MHz": 1.6}, "O7": {"Vzz_1e21_V_per_m2": 8.21, "asymmetry": 0.34, "Vzz_axis": "towards a neighbouring P", "isotope": "17O", "quadrupole_coupling_size_MHz": 5.08, "highest_NQR_line_MHz": 1.49}}}, "ground_state": {"method": "r²SCAN", "program": "dft", "energy_above_hull_meV_per_atom": 0, "magnetic_order": "none"}, "notes_on_the_results": {"notes": ["By Löwdin's projections, O3's p orbital along the axis of Vzz holds 1.57 electrons, and the two across it 1.78 each on average; O4's p orbital along the axis of Vzz holds 1.48 electrons, and the two across it 1.81 each on average; O6's p orbital along the axis of Vzz holds 1.57 electrons, and the two across it 1.79 each on average. These counts move charge from anions to cations, so they compare only between sites with like neighbours, and to about 0.03 electron. In our tests such counts followed large changes of a gradient, but not always those of about 10%."]}, "run_times": {"this_property": ["r²SCAN single point with electric field gradients (22 atoms, 144 k-points): 16 s on 16 vCPUs (AMD EPYC).", "r²SCAN single point (22 atoms, 144 k-points): 19 s on 16 vCPUs (AMD EPYC).", "Together these used 9.3 vCPU-minutes."]}}